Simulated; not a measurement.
{"formula": "La2SeS2", "space_group": "Immm", "property": "band gap", "method": {"name": "HSE06, without phonons or spin–orbit coupling, but for the values that name the coupling", "program": "dft", "known_error": "In our tests on 150 semiconductors to which it gave 1 to 4 eV, HSE06 missed the measured gap by 0.3 eV on average, and was up to about 1 eV too narrow in ionic ones."}, "notes": ["Coordinates of k are in the reciprocal axes of the conventional cell."], "caution": "The crystal's structure or ground state is in some doubt; see the notes after the results.", "values": {"band_gap_eV": 2.99, "gap_type": "indirect", "valence_top_at": "Γ", "conduction_bottom_at": "zone-boundary point k = (0, 0, 1)", "least_direct_gap_eV": 3.06, "least_direct_gap_at": "zone-boundary point k = (0, 0, 1)", "band_gap_with_spin_orbit_eV": 2.99}, "structure": {"cell": {"a": 4.32, "b": 5.553, "c": 13.744}, "sites": [["La", "4i", 0, 0, 0.1563], ["Se", "2b", 0, 0.5, 0.5], ["S", "4j", 0.5, 0, 0.2936]], "relaxed_in": "r²SCAN+rVV10", "starting_structure": "a calculated one from the Alexandria database"}, "ground_state": {"method": "r²SCAN+rVV10", "program": "dft", "energy_above_hull_meV_per_atom": 111, "band_gap_eV": 2.46, "magnetic_order": "none"}, "notes_on_the_results": {"notes": ["Spin–orbit coupling doesn't change the gap in r²SCAN on this structure, and so is taken not to change HSE06's.", "The remaining notes are on the crystal's structure and ground state.", "The crystal lies 111 meV per atom above another structure of this formula, one from our own calculations in space group Pnma."]}, "run_times": {"this_property": ["HSE06 single point with band energies (5 atoms, 64 k-points, bands at 4 k-points): 13 s on 16 vCPUs (AMD EPYC).", "r²SCAN single point, 2 runs (5 atoms): 4 s (64 k-points) and 7 s (240 k-points) on 4 vCPUs (AMD EPYC).", "r²SCAN single point with band energies, 2 runs (5 atoms, 64 k-points): 5 s (bands at 8 k-points) and 8 s (bands at 78 k-points) on 4 vCPUs (AMD EPYC).", "r²SCAN+SOC single point with band energies (5 atoms, 64 k-points, with a search for the band edges over many further k-points): 10 s on 16 vCPUs (AMD EPYC).", "Together these used 7.7 vCPU-minutes.", "Of these, the runs added for a study of the band edges with spin–orbit coupling (methods run: r²SCAN, r²SCAN+SOC) used 4.3 vCPU-minutes.", "A calculation may also rest on runs that weren't added for it."]}}